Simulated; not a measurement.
{"subject": "Diffusion of one Au adatom on Fe(100)", "series": ["Adatoms on Fe(100), in which the adatom changes", "Au adatoms on metals' bcc (100) faces, in which the substrate's metal changes"], "method": {"RPBE": "Plane-wave PAW in the DFT code, with a cutoff of 420 eV (the middle of a smooth one), 3 × 3 k-points centred on Γ, Gaussian smearing of 0.15 eV extrapolated to zero, and a dipole correction. Spin is collinear, with a free moment. Each site and saddle is converged to 0.03 eV/Å on DFT's own forces, and each saddle's DFT curvature along its path is negative or nearly zero, unless a doubt says otherwise. Forces had an SCF tolerance of 1e-6 eV an atom, which is looser than the default. Each energy had the default, and the program's search for lower electronic states. In a magnetic slab that search keeps the order of the slab's moments.", "r²SCAN+rVV10": "Converged in the same way at its own lattice constant (-0.2%), with a cutoff of 510 eV. Its points began at RPBE's, and it had no search of its own for other sites or paths.", "search": "The learned potential PET-OMat-S v1.0.0, corrected to this case's 17 RPBE points, proposed the structures. From 5 unlike places it found 1 site and traced 1 path between sites, and 2 exchanges with one surface atom, of which DFT followed the lowest if it came within about 0.6 eV of the hops. Every energy here is DFT's, but which sites a saddle joins, and the stability of each point in other directions, rest on that corrected potential.", "left_out": "The energies have no zero-point or thermal part, and no spin–orbit coupling. The cell is neutral, and the surface has no defects but those named."}, "known_errors": ["Against 87 measured barriers on flat faces, mostly of metals, r²SCAN+rVV10's median error is 26% (0.08 eV), more often too high than too low, which misses our mark of 20%. Between cases that share an adatom or a substrate and differ by over 0.1 eV, it has the right order in 169 of 186 pairs, with a mean error of 47% of the mean difference. The measurements have errors too, and those of different laboratories sometimes differ severalfold. On the 67 that all three have, the median errors are 25% in r²SCAN+rVV10, 26% in PBEsol and 19% in RPBE.", "Against 26 measured adsorption energies of metal atoms, nearly all on metals, r²SCAN+rVV10's median error is 26% (0.53 eV; always guessing the measured median gives 15%), and it binds too strongly in 21. That misses our mark of 10%.", "A harder search from other starts, begun on another potential, was made for 24 random cases of this sort. It changed none of 31 barriers by over 0.03 eV, and 2 more had a value in only one of the searches. Rearranged structures are only met by chance, and it met one over 0.1 eV below the usual search's lowest in 1 of those cases. In one its lowest site was 1.6 eV (20%) higher.", "In 15 random cases on flat metals, two more layers with a finer k-mesh and more vacuum changed barriers by a mean of 0.01 eV (2% of their mean size) and at most 0.03 eV, and adsorption energies by a mean of 0.04 eV (1% or less of their mean size) and at most 0.14 eV. In 1 case the larger cell gave no barrier. In one more the two cells' lowest sites were unlike structures, 2.8 eV apart.", "In 11 random cases on flat metals, a wider cell changed barriers by a mean of 0.01 eV (3% of their mean size) and at most 0.07 eV, and adsorption energies by a mean of 0.04 eV (1% of their mean size) and at most 0.11 eV. In one more the two cells' lowest sites were unlike structures, 1.1 eV apart."], "meanings": "An adsorption energy is from the clean slab and the free atom, and is negative where the atom binds. A barrier for hopping is the highest saddle on the lowest route that was found from the adatom's lowest site to a copy of it, less that site's energy. A structure counts as rearranged, and not as a site, if an atom of the slab has left its place, or if the adatom lies over 2 Å below where it would touch the slab from above (by covalent radii). In an exchange the adatom takes a surface atom's place, and that atom becomes the adatom. Its barrier also counts from the lowest site.", "energies_eV": {"barrier for hopping, in the easiest direction": {"RPBE": 0.45, "r²SCAN+rVV10": 0.608}, "barrier for exchange with a surface atom": {"RPBE": 0.832, "r²SCAN+rVV10": 0.991}, "adsorption energy": {"RPBE": -3.102, "r²SCAN+rVV10": -4.096}}, "rates_per_second": {"about": "At 25, 100, 250 and 400 °C, for crossing one copy of that saddle from the site that its barrier counts from, by transition-state theory with no tunnelling or recrossing. Every method takes RPBE's prefactors, which treat the adatom alone, on a held slab, as a quantum harmonic oscillator. The prefactors haven't been checked against measurements, and an error of 0.1 eV in a barrier changes a rate 49-fold at 25 °C and 5.6-fold at 400 °C.", "hopping, in the easiest direction": {"prefactor": "1.5e12, 1.5e12, 1.5e12, 1.5e12 (from vibrations of 1.6, 1.6 and 2.6 THz at the site, and 1.7 and 2.9 THz across the saddle)", "RPBE": "3.7e4, 1.2e6, 6.9e7, 6.3e8", "r²SCAN+rVV10": "7.9e1, 9.1e3, 2.1e6, 4.2e7"}, "exchange with a surface atom": {"prefactor": "1.5e12, 1.5e12, 1.5e12, 1.5e12 (assumed to be that for hopping in the easiest direction, so these rates may be tenfold off or more)", "RPBE": "1.3e-2, 8.6e0, 1.4e4, 8.8e5", "r²SCAN+rVV10": "2.6e-5, 6.1e-2, 4.2e2, 5.7e4"}}, "routes_in_RPBE": {"barrier for hopping, in the easiest direction": "Routes of this height span the whole plane. On the corrected potential one of them has 1 move, of 2.9 Å, and advances by (-2.9, 0.0) Å.", "barrier for exchange with a surface atom": "On the corrected potential the Fe atom that is pushed out ends 4.2 Å from where the adatom was."}, "sites_and_saddles_in_RPBE": {"lowest site": {"place": "a fourfold hollow", "nearest_neighbours_A": "4 Fe at 2.69", "height_over_the_clean_slab's_outermost_atom_A": 1.87, "most_displaced_atom_of_the_slab": "Fe, by 0.07 Å", "adatom's_Bader_charge_e": -0.59, "adatom's_Hirshfeld_moment_muB_along_the_top_layer's": 0.25, "change_in_the_work_function_eV": 0.14, "atoms_around_the_adatom_A": "Au 0.00 0.00 0.00; Fe -1.40 -1.40 -1.82; Fe -1.40 1.40 -1.82; Fe 1.40 1.40 -1.82; Fe 1.40 -1.40 -1.82; Fe 0.00 0.00 -3.33"}, "saddle of the hop": {"energy_over_the_lowest_site_eV": 0.45, "place": "a bridge", "nearest_neighbours_A": "2 Fe at 2.56", "height_over_the_clean_slab's_outermost_atom_A": 2.19, "most_displaced_atom_of_the_slab": "Fe, by 0.08 Å", "adatom's_Bader_charge_e": -0.53, "adatom's_Hirshfeld_moment_muB_along_the_top_layer's": 0.2, "change_in_the_work_function_eV": 0.2, "adatom's_rough_share_of_the_motion_along_the_path": 0.97, "atoms_around_the_adatom_A": "Au 0.00 0.00 0.00; Fe 0.00 -1.41 -2.13; Fe 0.00 1.41 -2.13; Fe 2.78 1.41 -2.17; Fe 2.78 -1.41 -2.17; Fe -2.78 1.41 -2.17; Fe -2.78 -1.41 -2.17; Fe 1.42 0.00 -3.65; Fe -1.42 0.00 -3.65"}, "saddle of the exchange": {"energy_over_the_lowest_site_eV": 0.832, "nearest_neighbours_A": "1 Fe at 2.58, 2 Fe at 2.60, 1 Fe at 2.64, 1 Fe at 3.10", "height_over_the_clean_slab's_outermost_atom_A": 1.03, "most_displaced_atom_of_the_slab": "Fe, by 1.81 Å, with its neighbours 1 Fe at 2.39, 1 Fe at 2.40, 1 Fe at 2.46, 1 Fe at 2.54, 1 Au at 2.58 Å", "adatom's_Bader_charge_e": -0.68, "adatom's_Hirshfeld_moment_muB_along_the_top_layer's": 0.18, "change_in_the_work_function_eV": 0.18, "adatom's_rough_share_of_the_motion_along_the_path": 0.47, "atoms_around_the_adatom_A": "Au 0.00 0.00 0.00; Fe -1.83 -1.83 -0.07; Fe 2.28 -0.78 -1.00; Fe -0.78 2.28 -1.00; Fe 0.67 0.67 -2.46; Fe 2.07 2.07 -1.02; Fe 0.63 -2.13 -2.36; Fe -2.13 0.63 -2.36; Fe -2.15 -2.15 -2.49; Fe -0.74 -3.74 -1.00; Fe -3.75 -0.74 -1.00; Fe -0.74 -0.74 -3.97"}, "end of the exchange": {"nearest_neighbours_A": "1 Fe at 2.54, 1 Fe at 2.67, 2 Fe at 2.71, 2 Fe at 2.77, 1 Fe at 2.78, 2 Fe at 3.04", "height_over_the_clean_slab's_outermost_atom_A": 0.4, "most_displaced_atom_of_the_slab": "Fe, by 2.61 Å, with its neighbours 1 Fe at 2.36, 2 Fe at 2.44, 1 Au at 2.54, 1 Fe at 2.81 Å", "place": "in the place of the atom that it pushed out", "adatom's_Bader_charge_e": -0.75, "adatom's_Hirshfeld_moment_muB_along_the_top_layer's": 0.1, "change_in_the_work_function_eV": 0.05, "atoms_around_the_adatom_A": "Au 0.00 0.00 0.00; Fe -1.65 -1.65 1.02; Fe 1.36 1.35 -1.86; Fe -1.52 1.32 -1.81; Fe 1.32 -1.52 -1.81; Fe 2.74 -0.08 -0.39; Fe -0.08 2.74 -0.39; Fe -1.51 -1.51 -1.78; Fe -3.02 -0.15 -0.34; Fe -0.15 -3.02 -0.34; Fe -0.09 -0.09 -3.33; Fe 2.76 2.76 -0.44; Fe 2.75 -2.94 -0.42; Fe -2.94 2.75 -0.42"}}, "clean_surface": {"work_function_eV": {"RPBE": 3.71, "r²SCAN+rVV10": 3.82}, "top_layer's_d_band_centre_from_the_Fermi_level_eV": {"RPBE": {"Fe": -1.15}}, "largest_Hirshfeld_moment_of_an_atom_muB": {"RPBE": 3.12, "r²SCAN+rVV10": 3.29}}, "free_atom": {"moment_muB": {"RPBE": 1.0, "r²SCAN+rVV10": 1.0}}, "run_times": ["r²SCAN+rVV10 relaxation of a bulk metal in the DFT code (1 atoms): 10 s on 8 vCPUs (AMD EPYC).", "r²SCAN+rVV10 relaxation of a clean slab (96 atoms): 678 s on 16 vCPUs (AMD EPYC).", "RPBE relaxation of a bulk metal in the DFT code (1 atoms): 7 s on 8 vCPUs (AMD EPYC).", "RPBE relaxation of a clean slab, 2 runs (96 atoms): 72 to 321 s each on 16 vCPUs (AMD EPYC).", "search for sites and paths on the learned potential PET-OMat-S v1.0.0 (97 atoms): 115 s on 8 vCPUs (AMD EPYC).", "RPBE single points that steer the search in the DFT code, 5 runs (97 atoms): 14 to 21 s each on one H100.", "search for sites and paths on the learned potential PET-OMat-S v1.0.0, corrected to the DFT points so far, 3 runs (97 atoms): 95 to 222 s each on 8 vCPUs (AMD EPYC, Intel Xeon).", "RPBE points that settle a minimum, and its search for lower states, in the DFT code, 2 runs (97 atoms): 32 to 36 s each on one H100.", "RPBE points that settle a saddle, and its search for lower states, in the DFT code, 2 runs (97 atoms): 41 s each on one H100.", "RPBE single point of a clean slab, with the search for lower states, in the DFT code (96 atoms): 370 s on 16 vCPUs (AMD EPYC).", "RPBE states of a free atom in the DFT code (1 atoms): 9 s on 8 vCPUs (AMD EPYC).", "RPBE single points for the adatom's vibrations in the DFT code, 2 runs (97 atoms): 40 to 55 s each on one H100.", "r²SCAN+rVV10 single point of a clean slab, with the search for lower states, in the DFT code (96 atoms): 722 s on 16 vCPUs (AMD EPYC).", "r²SCAN+rVV10 states of a free atom in the DFT code (1 atoms): 33 s on 8 vCPUs (AMD EPYC).", "r²SCAN+rVV10 points that settle a minimum, and its search for lower states, in the DFT code (97 atoms): 50 s on one H100.", "r²SCAN+rVV10 points that settle a saddle, and its search for lower states, in the DFT code, 2 runs (97 atoms): 62 to 79 s each on one H100."]}